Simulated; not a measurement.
{"material": "amorphous SiO₂/largely crystalline HfO₂ with an oxide layer of 75% Eu and 25% Ga", "family": "dipole layers between amorphous silica and largely crystalline hafnia", "design": {"dopant": "Ga", "codopant": "Eu", "share": 75}, "added_cations_1e14_per_cm2": {"Eu": 5.44, "Ga": 1.81}, "method": "Learned potentials made this structure. NEP89 quenched the two films, and PET-MAD relaxed them, and then, with every mass set to 25 u, melted the middle of the stack at 5000 K, held it at 3200 K for 4.5 ps, cooled it to 1400 K in 9 ps and then to 100 K, and relaxed it. r²SCAN in VASP at 420 eV (PAW, Γ point, dipole correction) then relaxed it for up to 12 steps, towards 0.12 eV/Å. Atoms tagged 0 stayed where the potentials put them, and those tagged 2 moved as one body. A threshold shift is the vacuum step of a blank, which is the same stack with a layer of HfO₂, less this stack's. The learned potential is poor for open 4f shells, so it melted Y in place of Eu, and only the DFT relaxation tells the two apart. There Eu is trivalent, with its 4f electrons held in the core, so their levels are left out of the gap. Our DFT code has no PAW file of Eu, Gd or Yb with 4f in the core, so VASP calculated these cells. The undoped ones are our DFT code's.", "check_against_measurements": "This method missed its check: for six elements, differences between mean shifts were 0.32 V off, where 0.25 was allowed and predicting no change gives 0.44. That supports a large change's direction, and not its size. The other quantities are unchecked. No measured shift was compared for Eu. No measured shift was compared for Ga.", "limits": "There is no silicon channel, gate metal or fixed charge, and the layer was put at the interface by hand. The potentials have no explicit long-range electrostatics. PET-MAD's energies favour large dipoles more than r²SCAN's do, so it probably exaggerates differences between layers. The slab's free faces can set its gap. The melt's height is fixed by an assumed volume for each oxide, which the added thickness mostly repeats.", "note": "This is one small glass. Its step scatters from glass to glass by 0.6 to 1.2 V, depending on the layer, so only the mean of many is a prediction. A state's shares are of its weight inside VASP's PAW spheres, and another division would give other shares.", "zero_of_the_shifts": "The blank only adds HfO₂ to HfO₂, which should shift nothing, yet its vacuum step lies 0.26 ± 0.05 V from that of the stack with no layer, for an unknown cause. So the zero of these shifts is unsure by about that much, and those from the blank were mostly more negative than the measured ones.", "threshold_shift_of_all_cells_V": {"mean": -0.338, "standard_error": 0.074, "cells": 128, "mean_from_the_stack_with_no_layer": -0.073}, "r2SCAN": {"vacuum_step_hafnia_less_silica_eV": -1.484, "slab_gap_eV": 3.935, "highest_filled_state_shares": {"O": 0.89, "Si": 0.0, "Hf": 0.04, "Ga": 0.0, "Eu": 0.07}, "lowest_empty_state_shares": {"O": 0.13, "Si": 0.0, "Hf": 0.86, "Ga": 0.0, "Eu": 0.0}, "threshold_shift_V": 0.937, "largest_force_left_eV_per_angstrom": 0.221, "dopants": {"Eu": {"effective_coordination_number": 5.02, "oxygen_bond_angstrom": 2.288, "share_of_its_oxygens_on_Si": 0.5, "share_of_its_oxygens_on_Hf": 0.46}, "Ga": {"effective_coordination_number": 3.87, "oxygen_bond_angstrom": 1.863, "share_of_its_oxygens_on_Si": 0.25, "share_of_its_oxygens_on_Hf": 0.5}}, "Si_O_Si_bridges": 42, "oxygens_on_one_Si": 12, "O_O_bonds": 0}, "structure_from_the_learned_potentials": {"cell_angstrom": [10.5, 10.5, 29.0], "elements": "O O Si Si O O O O O Si O O O Si Si Si O O Si O Si O O Si O Si O Si O O O O O O O Si Si O Si O Si Si Si O O O Si Si O Si O O O O Si O O Si O O O O O O Si O O O O O Si O Hf O O O O Hf Hf Hf O O O O O Hf O Hf O Hf O O O O Hf Hf O O Hf O O O Hf Hf Hf O O O O Hf O O Hf O O Hf Hf O O O O O O O O Hf O Hf O O O O Hf O O O Hf Hf O Hf O O Hf O Ga O O O Eu Eu Eu Eu O O O O O Ga O O Eu O Eu O", "tags": "01011100010100111110101100111011011000000010000101000001101110110101001122121222111121212111222212121112122211222112112212211112111212212221121211111111111111111111", "positions_angstrom": [[4.548, 9.423, 6.186], [9.884, 3.436, 9.285], [1.286, 8.733, 8.796], [0.745, 2.592, 9.63], [4.124, 9.823, 16.361], [3.64, 1.065, 10.721], [8.358, 1.677, 8.357], [8.595, 7.397, 7.65], [8.01, 4.345, 7.462], [4.629, 6.474, 10.159], [7.079, 8.586, 5.697], [0.417, 1.563, 10.883], [4.397, 6.359, 8.573], [4.321, 5.8, 7.077], [4.58, 8.242, 12.421], [3.687, 0.678, 12.317], [8.985, 8.484, 10.112], [3.333, 2.009, 16.615], [8.351, 4.736, 13.745], [0.946, 1.65, 8.339], [9.337, 7.263, 9.12], [2.76, 8.645, 8.108], [5.928, 1.41, 9.576], [6.127, 5.233, 15.894], [8.089, 6.135, 5.471], [7.242, 4.876, 6.117], [8.066, 0.34, 10.644], [4.44, 2.025, 9.682], [5.75, 7.583, 13.326], [6.336, 0.711, 5.215], [4.525, 7.956, 10.823], [3.402, 5.705, 10.874], [6.229, 2.314, 7.254], [1.705, 4.017, 15.948], [2.696, 3.849, 12.586], [0.662, 1.818, 6.728], [0.393, 9.435, 6.121], [3.767, 2.085, 8.188], [6.037, 2.273, 5.656], [2.039, 2.406, 6.152], [8.977, 3.139, 7.926], [6.831, 1.205, 8.255], [0.961, 0.037, 11.373], [0.237, 0.528, 5.822], [6.647, 10.227, 7.634], [4.456, 2.57, 5.516], [3.451, 2.866, 6.771], [8.696, 9.545, 11.281], [1.895, 8.942, 5.679], [3.066, 4.141, 11.079], [9.952, 2.892, 6.643], [6.951, 3.549, 5.145], [3.434, 4.455, 7.053], [9.718, 8.455, 5.528], [8.378, 7.651, 6.063], [4.416, 3.456, 10.418], [1.874, 3.633, 10.046], [3.227, 8.516, 6.534], [10.126, 9.928, 12.048], [9.132, 3.366, 13.387], [2.128, 0.182, 12.478], [3.613, 6.975, 6.206], [7.814, 5.542, 12.417], [6.143, 6.02, 10.438], [6.135, 9.835, 6.136], [8.75, 5.974, 9.903], [0.512, 7.299, 8.972], [7.745, 9.015, 12.493], [0.296, 9.447, 7.734], [5.799, 5.492, 6.511], [7.536, 5.314, 10.8], [1.41, 9.613, 10.135], [1.433, 0.09, 22.325], [5.268, 8.844, 21.846], [6.323, 9.608, 14.988], [0.065, 0.094, 23.798], [9.354, 7.33, 19.88], [9.27, 1.84, 23.426], [1.433, 7.09, 22.324], [9.27, 8.838, 23.428], [1.85, 8.83, 18.394], [5.959, 1.774, 17.949], [9.062, 9.658, 15.055], [9.454, 9.308, 18.285], [5.313, 7.093, 23.804], [8.235, 7.458, 18.253], [8.125, 0.09, 23.854], [5.422, 5.342, 19.434], [2.545, 1.84, 22.042], [10.354, 5.489, 19.724], [3.421, 2.54, 19.397], [4.156, 1.641, 13.474], [0.066, 7.093, 23.799], [8.125, 3.59, 23.853], [4.018, 8.838, 23.429], [6.682, 7.09, 22.33], [1.073, 10.234, 16.193], [0.018, 5.346, 21.841], [2.583, 0.184, 17.348], [7.793, 1.84, 22.042], [4.224, 10.361, 18.941], [7.573, 1.298, 13.284], [7.708, 2.929, 17.602], [1.433, 3.59, 22.325], [5.424, 8.91, 19.669], [8.124, 7.089, 23.855], [5.314, 0.092, 23.803], [7.794, 5.341, 22.041], [1.167, 1.804, 18.072], [5.104, 1.71, 19.734], [7.796, 8.839, 22.042], [5.314, 3.592, 23.804], [4.017, 5.339, 23.43], [1.112, 5.352, 18.159], [9.22, 3.276, 16.348], [4.018, 1.839, 23.431], [6.011, 10.496, 16.796], [6.678, 6.994, 19.852], [0.019, 8.844, 21.842], [5.267, 5.345, 21.847], [1.308, 6.989, 20.176], [0.065, 3.591, 23.797], [2.873, 3.591, 23.853], [4.634, 5.016, 15.368], [6.511, 6.825, 16.004], [0.067, 1.897, 19.703], [6.18, 3.6, 20.098], [6.682, 0.089, 22.331], [6.421, 0.078, 20.302], [0.836, 3.669, 20.173], [8.766, 2.327, 19.132], [2.873, 0.09, 23.853], [2.597, 6.842, 18.323], [0.018, 1.845, 21.84], [2.546, 8.84, 22.038], [0.952, 0.139, 20.254], [9.269, 5.34, 23.427], [6.682, 3.59, 22.33], [5.267, 1.845, 21.846], [2.459, 3.395, 17.794], [8.886, 5.383, 18.324], [2.872, 7.09, 23.852], [0.326, 8.823, 19.689], [2.545, 5.34, 22.04], [10.12, 9.191, 16.451], [6.377, 4.655, 17.468], [3.731, 4.999, 18.441], [9.512, 7.393, 16.639], [3.344, 3.385, 14.575], [7.875, 7.826, 14.402], [10.332, 5.165, 16.276], [8.516, 2.227, 11.459], [4.23, 7.267, 19.437], [3.288, 8.098, 13.336], [9.235, 5.893, 14.461], [2.785, 7.073, 16.461], [7.453, 3.75, 10.554], [6.566, 10.319, 13.287], [7.594, 1.266, 16.339], [4.892, 9.957, 12.4], [9.088, 1.465, 14.874], [6.635, 8.957, 17.972], [4.331, 7.799, 15.204], [7.121, 4.446, 14.836]]}, "structure_after_r2SCAN": {"cell_angstrom": [10.5, 10.5, 29.0], "elements": "O O Si Si O O O O O Si O O O Si Si Si O O Si O Si O O Si O Si O Si O O O O O O O Si Si O Si O Si Si Si O O O Si Si O Si O O O O Si O O Si O O O O O O Si O O O O O Si O Hf O O O O Hf Hf Hf O O O O O Hf O Hf O Hf O O O O Hf Hf O O Hf O O O Hf Hf Hf O O O O Hf O O Hf O O Hf Hf O O O O O O O O Hf O Hf O O O O Hf O O O Hf Hf O Hf O O Hf O Ga O O O Eu Eu Eu Eu O O O O O Ga O O Eu O Eu O", "tags": "01011100010100111110101100111011011000000010000101000001101110110101001122121222111121212111222212121112122211222112112212211112111212212221121211111111111111111111", "positions_angstrom": [[4.548, 9.423, 6.186], [9.888, 3.435, 9.279], [1.286, 8.733, 8.796], [0.755, 2.603, 9.62], [3.991, 9.733, 16.256], [3.593, 1.048, 10.692], [8.358, 1.677, 8.357], [8.595, 7.397, 7.65], [8.01, 4.345, 7.462], [4.621, 6.491, 10.139], [7.079, 8.586, 5.697], [0.412, 1.574, 10.862], [4.397, 6.359, 8.573], [4.321, 5.8, 7.077], [4.478, 8.2, 12.364], [3.627, 0.648, 12.282], [9.002, 8.421, 10.119], [3.245, 1.924, 16.556], [8.275, 4.645, 13.6], [0.946, 1.65, 8.339], [9.349, 7.233, 9.102], [2.76, 8.645, 8.108], [5.914, 1.402, 9.576], [6.118, 5.216, 15.846], [8.089, 6.135, 5.471], [7.242, 4.876, 6.117], [8.022, 0.269, 10.464], [4.424, 2.011, 9.678], [5.631, 7.503, 13.262], [6.336, 0.711, 5.215], [4.457, 7.975, 10.76], [3.43, 5.695, 10.885], [6.229, 2.314, 7.254], [1.68, 3.907, 15.817], [2.662, 3.824, 12.559], [0.662, 1.818, 6.728], [0.393, 9.435, 6.121], [3.767, 2.085, 8.188], [6.037, 2.273, 5.656], [2.039, 2.406, 6.152], [8.977, 3.139, 7.926], [6.831, 1.205, 8.255], [0.897, 0.045, 11.358], [0.237, 0.528, 5.822], [6.647, 10.227, 7.634], [4.456, 2.57, 5.516], [3.451, 2.866, 6.771], [8.631, 9.526, 11.204], [1.895, 8.942, 5.679], [3.061, 4.137, 11.064], [9.952, 2.892, 6.643], [6.951, 3.549, 5.145], [3.434, 4.455, 7.053], [9.718, 8.455, 5.528], [8.378, 7.651, 6.063], [4.409, 3.432, 10.436], [1.878, 3.651, 10.019], [3.227, 8.516, 6.534], [10.028, 9.983, 12.01], [9.084, 3.294, 13.263], [2.062, 0.192, 12.471], [3.613, 6.975, 6.206], [7.671, 5.327, 12.258], [6.157, 6.114, 10.368], [6.135, 9.835, 6.136], [8.767, 5.928, 9.852], [0.512, 7.299, 8.972], [7.634, 8.999, 12.372], [0.296, 9.447, 7.734], [5.799, 5.492, 6.511], [7.483, 5.263, 10.623], [1.374, 9.605, 10.144], [1.138, -0.03, 22.112], [4.973, 8.724, 21.633], [6.23, 9.56, 14.867], [-0.23, -0.026, 23.585], [9.118, 7.196, 19.599], [8.975, 1.72, 23.213], [1.137, 6.97, 22.111], [8.975, 8.718, 23.215], [1.601, 8.729, 18.209], [5.862, 1.658, 17.795], [8.972, 9.564, 14.921], [9.245, 9.252, 18.08], [5.018, 6.973, 23.591], [8.014, 7.338, 17.938], [7.83, -0.03, 23.641], [5.188, 5.234, 19.316], [2.25, 1.72, 21.829], [10.086, 5.363, 19.516], [3.288, 2.532, 19.287], [4.179, 1.594, 13.42], [-0.23, 6.973, 23.586], [7.83, 3.47, 23.64], [3.722, 8.718, 23.216], [6.386, 6.97, 22.117], [0.954, 10.228, 16.014], [-0.277, 5.226, 21.628], [2.449, 0.114, 17.216], [7.498, 1.72, 21.829], [3.98, 10.293, 18.833], [7.485, 1.266, 13.102], [7.596, 2.842, 17.374], [1.138, 3.47, 22.112], [5.208, 8.811, 19.465], [7.829, 6.969, 23.642], [5.018, -0.028, 23.59], [7.499, 5.221, 21.828], [1.054, 1.687, 17.955], [4.939, 1.612, 19.538], [7.5, 8.719, 21.829], [5.018, 3.472, 23.592], [3.722, 5.219, 23.218], [0.927, 5.184, 18.038], [9.17, 3.167, 16.195], [3.723, 1.719, 23.218], [5.896, 10.434, 16.613], [6.417, 6.872, 19.678], [-0.277, 8.724, 21.629], [4.972, 5.225, 21.634], [1.046, 6.87, 19.973], [-0.23, 3.471, 23.584], [2.577, 3.471, 23.64], [4.623, 5.233, 15.269], [6.674, 6.733, 16.137], [-0.142, 1.768, 19.513], [5.981, 3.504, 19.955], [6.387, -0.031, 22.118], [6.198, -0.035, 20.11], [0.596, 3.542, 19.989], [8.58, 2.185, 18.914], [2.578, -0.03, 23.64], [2.337, 6.734, 18.178], [-0.277, 1.725, 21.627], [2.251, 8.72, 21.825], [0.693, 0.009, 20.066], [8.974, 5.22, 23.214], [6.386, 3.47, 22.117], [4.971, 1.725, 21.634], [2.293, 3.302, 17.706], [8.671, 5.244, 18.08], [2.577, 6.97, 23.639], [0.059, 8.707, 19.481], [2.25, 5.22, 21.827], [10.057, 9.112, 16.321], [6.186, 4.475, 17.329], [3.534, 4.944, 18.262], [9.447, 7.312, 16.483], [3.408, 3.386, 14.547], [7.818, 7.76, 14.272], [10.309, 5.103, 16.031], [8.413, 2.224, 11.25], [3.999, 7.215, 19.185], [3.14, 8.026, 13.218], [9.161, 5.842, 14.226], [2.38, 6.92, 16.29], [7.344, 3.74, 10.21], [6.461, 10.308, 13.186], [7.431, 1.246, 16.086], [4.777, 9.898, 12.36], [9.1, 1.365, 14.705], [6.448, 8.889, 17.804], [4.078, 7.653, 15.136], [7.057, 4.417, 14.742]]}, "run_times": ["melt and quench of 2 cells with the learned potential PET-MAD, 64 runs (164 atoms): 2,820 to 4,438 s each on 4 vCPUs (AMD EPYC, Intel Xeon).", "r²SCAN relaxation in VASP, 128 runs (164 atoms): 998 to 4,667 s each on 16 vCPUs (AMD EPYC, Intel Xeon).", "HSE06 single point in VASP, 4 runs (164 atoms): 1,735 to 1,908 s each on 16 vCPUs (AMD EPYC, Intel Xeon)."]}